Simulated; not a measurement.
{"formula": "Ca3Pt3Zn", "space_group": "Cmcm", "property": "orbital make-up of the electronic states", "method": {"name": "r²SCAN, with Löwdin's projections of the states", "program": "our DFT code", "known_error": "In our tests on 61 crystals, our DFT code and VASP agreed within 0.05 eV on a centre and 1 point on a share nine times in ten, but another choice of orbitals often changes a share by 10 to 60% of itself, and typically moves a centre by 0.1 eV, or by 0.3 for an early metal's d and 0.7 for a metal's p."}, "notes": ["Our DFT code projects the states on free atoms' orbitals, made orthogonal by Löwdin's method, and our own script averages over energy, so counts and shares are approximate.", "A shell's centre is the mean energy of the middle 80% of its filled states, over all its element's atoms, and its marks are the means around their 10% and 90% points. Its count includes its share of the bonds, so a formally empty shell has one too.", "In our tests against measurement (in arXiv:1505.05245 and arXiv:2007.11150), r²SCAN put the d states of Zn and Cd 1.6 to 3.2 eV too high.", "Energies are from the Fermi level, and states are counted down to −12 eV, or −17 for Zn 3d. A shell may have gaps between its marks, so its centre is a mean and needn't be a level. Weight in a distant band can pull a mark far out, and the centre too.", "Densities of states are of both spins, and are converged to about 5%, except beside narrow peaks and in dips. Those at the Fermi level are averaged over about 0.1 eV, so beside a steep edge they take in its tail.", "The empty d shell of Ca is projected on for the shares, and not for the counts.", "The d shell of Ca is wide enough to take in part of the neighbours' states, so its weight at the Fermi level can be too high.", "These states are calculated without spin–orbit coupling, which would split Pt 5d."], "caution": "Some of these results are doubtful; see the notes after them.", "structure": {"cell": {"a": 4.204, "b": 10.375, "c": 13.914}, "sites": [["Ca", "4c", 0, 0.0084, 0.25], ["Ca", "8f", 0, 0.2902, 0.105], ["Pt", "4c", 0, 0.7136, 0.25], ["Pt", "8f", 0, 0.4196, 0.5854], ["Zn", "4a", 0, 0, 0]], "relaxed_in": "r²SCAN", "starting_structure": "a calculated one from the Alexandria database"}, "values": {"filled_shells": {"Pt 5d": {"electrons_per_atom": 9.4, "centre_eV": -3.14, "lower_mark_eV": -4.4, "upper_mark_eV": -1.7}, "Zn 3d": {"electrons_per_atom": 10.0, "centre_eV": -7.35, "lower_mark_eV": -7.6, "upper_mark_eV": -6.9}}, "states_at_the_fermi_level_per_eV_per_atom": 0.34, "mean_states_per_eV_per_atom_in_ranges_from_the_fermi_level": {"−1.5 to 0 eV": 0.34, "−0.3 to 0 eV": 0.36, "0 to 0.3 eV": 0.34, "0 to 1.5 eV": 0.48}, "shares_at_the_fermi_level_percent": {"Ca 3d": 30, "Pt 5d": 21, "the rest": 49}, "states_at_the_fermi_level_per_eV_per_atom_of_its_element": {"Ca 3d": 0.24, "Pt 5d": 0.17, "Zn 3d": 0.009}}, "ground_state": {"method": "r²SCAN", "program": "our DFT code", "energy_above_hull_meV_per_atom": 7, "magnetic_order": "none"}, "notes_on_the_results": {"notes": ["Within 1.5 eV of the Fermi level the density of states, per eV and atom and averaged over about 0.1 eV, is highest (0.67) at +1.00 eV. Within 1.5 eV of the Fermi level it is lowest (0.23) at −1.35 eV.", "The rest of the states lies in shells that aren't named, such as most elements' outer s, or in no orbital, as between the atoms. At the Fermi level it is so large that the named shells are a poor description. Most metals' empty p shells aren't projected on, so their neighbours' counts and shares take in part of that weight."]}, "run_times": {"this_property": ["Our DFT code, r²SCAN single point with density of states, 2 runs (14 atoms, 243 k-points, 1,445-point k-mesh for the density of states): 38 to 49 s each on 16 vCPUs (AMD EPYC).", "Of these, the runs added for the analysis of the shells (methods run: r²SCAN) used 10 vCPU-minutes.", "Of these, the runs added for the analysis of the Fermi level (methods run: r²SCAN) used 13 vCPU-minutes.", "A calculation may also rest on runs that weren't added for it."]}}